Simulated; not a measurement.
{"formula": "YScO2S", "space_group": "P2_1/m", "property": "relaxed structure and formation energy", "method": {"name": "r²SCAN", "program": "dft", "known_error": "On oxides and halides in our tests, it missed measured formation enthalpies by 0.07 eV per atom and volumes by 1% on average. Its competing phases and elements may have used any of our builds. Put on one zero, their energies agreed within 0.13 meV per atom in nine of ten, but about one magnetic run in fifty ended in another state."}, "notes": ["A learned potential took the relaxation's first steps, and DFT finished it. No distortion of lower symmetry was looked for, except any that an order of spins or orbitals brings, so the crystal may be unstable against one.", "The hull is built from a list of measured and predicted phases of these elements, in the same method. Most of those were relaxed by a learned potential and then loosely by DFT, which in a few left the potential's cell as it was.", "In our tests the cohesive energies of 22 transition metals missed by 0.4 eV per atom on average, and a compound carries its elements' errors in proportion.", "A label such as O1 counts that element's sites, in the structure's order.", "Our list of phases has no other structure of this formula, so none was compared.", "The gap in r²SCAN is typically 20 to 30% too narrow, by our tests."], "values": {"formation_energy_eV_per_atom": -3.376, "energy_above_hull_meV_per_atom": 51, "cohesive_energy_eV_per_atom": 6.73, "band_gap_eV": 3.29, "gap_is_direct": false, "least_direct_gap_eV": 3.92, "density_g_per_cm3": 3.95, "volume_Å3_per_atom": 16.64, "magnetic_order": "none", "dimensions_of_bonding": 3, "is_polar": false, "nearest_neighbours_Å": {"Sc–O": 2.03, "Y–O": 2.24, "Sc–S": 2.57}, "neighbours": {"Y": "4 O (2 at 2.24, 1 at 2.25 and 1 at 2.34 Å) and 3 S (1 at 2.84 and 2 at 2.92 Å)", "Sc": "4 O (1 at 2.03, 1 at 2.04 and 2 at 2.08 Å), 3 S (1 at 2.57 and 2 at 3.55 Å), 2 Sc at 3.20 Å and 2 Y at 3.41 Å", "O1": "3 Sc (1 at 2.04 and 2 at 2.08 Å) and 1 Y at 2.34 Å", "O2": "1 Sc at 2.03 Å and 3 Y (2 at 2.24 and 1 at 2.25 Å)", "S": "3 Sc (1 at 2.57 and 2 at 3.55 Å) and 3 Y (1 at 2.84 and 2 at 2.92 Å)"}, "shortest_distances_of_other_pairs_Å": {"Y–Y": 3.49}, "lowest_mixture_of_other_formulas": [{"formula": "Sc2O2S", "space_group": "P6_3/mmc", "share_of_atoms": 0.5, "formation_energy_eV_per_atom": -3.338, "structure_is_from": "the Materials Project"}, {"formula": "Y2O2S", "space_group": "P-3m1", "share_of_atoms": 0.5, "formation_energy_eV_per_atom": -3.516, "structure_is_from": "the Materials Project"}], "energy_above_that_mixture_meV_per_atom": 51}, "structure": {"cell": {"a": 6.339, "b": 3.925, "c": 7.295, "beta": 113.56}, "sites": [["Y", "2e", 0.1925, 0.25, 0.4417], ["Sc", "2e", 0.1609, 0.25, 0.9396], ["O", "2e", 0.9591, 0.25, 0.0985], ["O", "2e", 0.9935, 0.25, 0.6365], ["S", "2e", 0.5216, 0.25, 0.268]], "relaxed_in": "r²SCAN", "before_relaxation": {"source": "a calculated one from the Alexandria database", "space_group": "P2_1/m", "cell": {"a": 6.458, "b": 3.964, "c": 7.392, "beta": 115}, "sites": [["Y", "2e", 0.1926, 0.25, 0.4448], ["Sc", "2e", 0.1586, 0.25, 0.9442], ["O", "2e", 0.9565, 0.25, 0.0964], ["O", "2e", 0.9981, 0.25, 0.6385], ["S", "2e", 0.5161, 0.25, 0.2736]]}}, "notes_on_the_results": {"notes": ["Through its 4 O and 3 S, Y shares a face with 1 Sc, edges with 6 Y and 3 Sc, and corners with 6 Sc. Through its 4 O and 3 S, Sc shares a face with 1 Y, edges with 3 Y and 6 Sc, and corners with 6 Y.", "The formation energy is relative to hcp Y (ferromagnetic in r²SCAN, unlike the real metal; the moments lower that metal by about 40 meV per Y atom), hcp Sc (ferromagnetic in r²SCAN, unlike the real metal; the moments lower that metal by about 40 meV per Sc atom), O₂ molecules and orthorhombic S₈.", "No moments survive from a start with parallel spins.", "The band gap is indirect, from Γ to a point near k = (0.5, 0.45, −0.5). The least direct gap lies at a point near k = (0.32, 0, −0.04). Here k is in the reciprocal axes of the conventional cell."]}, "run_times": {"relaxation_and_ground_state": ["The learned potential PET-MAD, first guess at the structure, which DFT may not use (10 atoms): 14 s on 4 vCPUs (AMD EPYC).", "r²SCAN single point, 2 runs (10 atoms): 12 s (54 k-points, spin-polarised) and 15 s (240 k-points) on 4 vCPUs (AMD EPYC).", "r²SCAN relaxation (10 atoms, 54 k-points, 7 steps): 18 s on 4 vCPUs (AMD EPYC).", "r²SCAN single point with band energies (10 atoms, 54 k-points, bands at 135 k-points): 9 s on 16 vCPUs (AMD EPYC).", "r²SCAN single point with band energies, 2 runs (10 atoms, 54 k-points): 9 s (bands at 23 k-points) and 12 s (bands at 43 k-points) on 4 vCPUs (AMD EPYC).", "Together these used 7.7 vCPU-minutes."]}}